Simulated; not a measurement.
{"formula": "MgZrAu4", "space_group": "C2/m", "property": "Mössbauer parameters", "of": {"nucleus": "197Au"}, "method": {"name": "r²SCAN", "program": "dft", "known_error": "Those of linear gold(I) were 11 to 38% too small, and those of square-planar gold(III) up to 1.9 mm/s off, most of all where the measured one is near zero."}, "notes": ["Spin–orbit coupling is left out, which can move the gradients at and beside Au. In our tests it moved some heavy elements' by next to nothing, and Bi's in Bi₂Se₃ by over half.", "The line was fitted to shifts from −1.47 to +2.45 mm/s, so one outside that range may be further off."], "structure": {"cell": {"a": 9.401, "b": 3.543, "c": 7.048, "beta": 111.5}, "sites": [["Mg", "2a", 0, 0, 0], ["Zr", "2c", 0, 0, 0.5], ["Au", "4i", 0.3359, 0, 0.6687], ["Au", "4i", 0.3369, 0, 0.1666]], "relaxed_in": "r²SCAN", "starting_structure": "a calculated one from the Alexandria database"}, "values": {"sites": {"Au1": {"isomer_shift_mm_per_s": null, "quadrupole_splitting_mm_per_s": -1.63, "Vzz_1e21_V_per_m2": -14.7, "asymmetry": 0.5, "Vzz_axis": "along its bonds to Au and Zr"}, "Au2": {"isomer_shift_mm_per_s": null, "quadrupole_splitting_mm_per_s": -1.58, "Vzz_1e21_V_per_m2": -14.8, "asymmetry": 0.12, "Vzz_axis": "along its bonds to Au and Mg"}}}, "ground_state": {"method": "r²SCAN", "program": "dft", "energy_above_hull_meV_per_atom": 30, "magnetic_order": "none"}, "notes_on_the_results": {"notes": ["The parameters are for atoms at rest. Velocities are for the γ ray of 77.3 keV. The splitting has the sign of eQVzz, for the ground level's tabulated quadrupole moment Q of +547 mb (Stone, IAEA, INDC(NDS)-0833, 2021). A site's number counts its element's sites in the structure's order.", "At Au1 the isomer shift comes out as +3.72 mm/s.", "At Au2 the isomer shift comes out as +3.32 mm/s.", "By Löwdin's projections in the DFT code, Au1's d orbitals hold 9.66 electrons, and dxy + dx²−y² − (dxz + dyz)/2 − dz² is +0.05, with z along the axis of Vzz; Au2's d orbitals hold 9.71 electrons, and dxy + dx²−y² − (dxz + dyz)/2 − dz² is +0.01, with z along the axis of Vzz. These counts move charge from anions to cations, so they compare only between sites with like neighbours, and to about 0.03 electron. A positive imbalance makes Vzz more positive, but uneven p orbitals, which aren't counted, often outweigh it.", "The isomer shift is against a source in Pt, from the density at the nucleus by a straight line that is fitted to the measured shifts of 12 sites. It misses those by nearly a fifth of their range, so the shift isn't given as a value.", "The remaining notes are on the crystal's structure and ground state.", "The crystal lies 30 meV per atom above another structure of this formula, one built by analogy with a form of MgPdAu₄, in space group Cmmm."]}, "run_times": {"this_property": ["r²SCAN single point with electric field gradients (6 atoms, 3,840 k-points): 32 s on 16 vCPUs (Intel Xeon).", "r²SCAN single point with electric field gradients on a coarser k-mesh as a check (6 atoms, 1,728 k-points): 84 s on 4 vCPUs (Intel Xeon).", "r²SCAN single point (6 atoms, 945 k-points): 42 s on 4 vCPUs (AMD EPYC).", "Together these used 17 vCPU-minutes."]}}